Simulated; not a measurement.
{"formula": "Zr4C2Bi", "space_group": "R-3m", "property": "magnetic ground state among collinear orders", "method": {"name": "r²SCAN", "program": "dft", "known_error": "On metals with no moment on V to Ni or in an f shell in our tests, it told rightly whether a magnet has a net moment or is an antiferromagnet in 4 of 7, gave moments to 7 of 18 that have no magnetic order, and made weak magnets' moments several times too large. Its competing phases and elements may have used any of our builds. Put on one zero, their energies agreed within 0.13 meV per atom in nine of ten, but about one magnetic run in fifty ended in another state."}, "notes": ["The moments are spins alone, and a site's is that within a sphere whose radius is about 0.4 of its atom's shortest bond.", "A label such as Zr1 counts that element's sites, in the structure's order.", "The values with spin–orbit coupling rest on a further run, with no atom moved and the spins started along c. All the others leave it out.", "The polarisation is averaged over about 0.1 eV."], "caution": "Some of these results are doubtful; see the notes after them.", "values": {"magnetic_order": "ferromagnetic", "kind_of_order_is_decided_in_this_method": false, "net_moment_μB_per_formula_unit": 0.47, "magnetisation_T": 0.043, "site_moments_μB": {"Zr1": 0.07}, "spin_polarisation_at_fermi_level_percent": 47, "with_spin_orbit": {"net_spin_moment_μB_per_formula_unit": 0.42}, "without_it_on_the_same_k_points": {"net_spin_moment_μB_per_formula_unit": 0.4}, "list_of_orders": [{"order": "parallel spins", "energy_meV_per_magnetic_atom": 0}, {"order": "no moments", "energy_meV_per_magnetic_atom": 9.1}]}, "structure": {"cell": {"a": 3.411, "c": 38.128}, "sites": [["Zr", "6c", 0, 0, 0.1296], ["Zr", "6c", 0, 0, 0.268], ["C", "6c", 0, 0, 0.4292], ["Bi", "3a", 0, 0, 0]], "relaxed_in": "r²SCAN", "starting_structure": "a calculated one from the Alexandria database"}, "ground_state": {"method": "r²SCAN", "program": "dft", "energy_above_hull_meV_per_atom": 95}, "notes_on_the_results": {"notes": ["By their coarse meshes of k-points, the list's energies can be several meV off.", "The magnetic order is undecided, since a rougher run with opposed spins, which are slight within the atomic spheres, ended near or below parallel spins and wasn't followed up. The values are for the lowest of the other states. DFT often gives a metal weak moments that the real one lacks, so this one's may not be real.", "No state is clearly lower than this one, of those found from six collinear starts. The list's distances and energies, per magnetic atom, are from rougher runs with fewer k-points, on the structure relaxed from parallel spins. With the full k-points, and relaxed only where that promised a gain, the best other state lies 8.0 meV per magnetic atom higher. One rougher run, whose opposed spins are slight within the atomic spheres, ended 1.3 meV per magnetic atom above parallel spins, and isn't counted among the other states. So parallel spins may lead by less or not at all. The atoms that count as magnetic here are half of the Zr."]}}